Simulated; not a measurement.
{"property": "capture of carriers at a defect's level", "host": "monoclinic HfO₂", "formula": "HfO2", "space_group": "P2_1/c", "defect": "Ca on a site of Hf next to W on a site of Hf", "symbol": "Ca_Hf–W_Hf", "level": "(0/-1)", "series": ["Capture at the levels of Ca_Hf–W_Hf in monoclinic HfO₂", "Capture at the (0/-1) level of Ca_Hf in monoclinic HfO₂, alone and with a neighbouring defect", "Capture at the (0/-1) level of W_Hf in monoclinic HfO₂, alone and with a neighbouring defect"], "method": "Every value is calculated by DFT, and not measured, in our plane-wave PAW DFT code. Each is under its method's name: the screened hybrid HSE06; DD-r²SCAN, which is r²SCAN with a share of 1/ε∞ = 0.22 of unscreened exact exchange; the middle-range hybrid HISS; or plain r²SCAN, whose gap is too narrow. The cell has 144 sites, on r²SCAN's lattice, with one mean-value k-point and smooth cutoffs centred on 510 eV (HSE06 and HISS) and 540 eV (DD-r²SCAN and r²SCAN). Each charge's start came from a search of many sites, shapes and spins in r²SCAN and HSE06, on an earlier build. HSE06 relaxed those starts. To find two states that a downhill path joins, one charge's structure is then given the other charge and relaxed. Each method relaxed both states at those spins, and followed each along the line through the minima, with closed shells kept unpolarised. Lower electronic states were searched for at both minima's structures, and not at the other points. The points take a looser SCF tolerance than the default, which moved a test's energy by under 0.2 meV. Where the carrier leaves its orbital on the defect, the difference of the two curves is extended as a straight line. Levels have Kumagai and Oba's correction (Phys. Rev. B 89, 195205), and count from that method's own band edges. The ions beyond the cell are added, as a second vibration that a point charge displaces, to the relaxation energies, Huang–Rhys factors, light, barriers and cross-sections. Cross-sections follow Alkauskas, Yan and Van de Walle (Phys. Rev. B 90, 075202), on each method's anharmonic curves. All take HSE06's electron–phonon coupling with the bands within 26 meV of the edge, uncorrected for the cell's charge, and a point charge's Sommerfeld factor at HSE06's harmonic mean mass. That analysis is by our own code. There is no spin–orbit coupling, dispersion term, vibrational entropy or narrowing of the gap by vibrations.", "lab_check": {"result": "This kind missed most of the marks that were set before it was compared with measurements. Only its levels passed. The figures are HSE06's, mostly for Si, Ge and GaN, and no gate oxide or silicon nitride was checked.", "levels": "Passed in HSE06 and DD-r²SCAN, and missed in the other two. 55 of 57 were found, and missed by 0.13 eV on average (10% of the gap), and by up to 0.67. DD-r²SCAN's missed by 0.13, HISS's by 0.18 and r²SCAN's by 0.28. Differences within a host missed by 0.14 eV, which is 90% of their mean size, though those over 0.2 eV had the right sign in 93% of pairs. The only three in oxides (Ga₂O₃ and ZnO) were all about 0.4 eV too shallow (34 to 71% of their depth). HSE06's gaps of GaN and AlN are 8% too narrow, and the other hybrids' 5 to 16% too wide. Oxides' gaps may be further off.", "relaxation_energies": "Missed. 20 were too large by 0.17 eV on average (53% of the measured mean), as an offset and not a factor, and the other hybrids' were larger still. In GaN about 0.07 eV of that comes from how the measured ones are defined. Changes within a host were good to 28%, and those over 0.1 eV had the right sign in 96% of pairs. Ten phonon energies were 37% too low, largely as they leave out the ions beyond the cell.", "light": "Missed. All 16 energies were too low, by 0.45 eV on average (17%; DD-r²SCAN's missed by 12% and HISS's by 11%) and by up to 1.3 in ZnO, though changes over 0.2 eV within a host all had the right sign. Ten widths in GaN were within 11% on average, but their order was unreliable.", "cross_sections": "Missed badly. 30 of 44 got a value. The 16 that release under three times their relaxation energy were off by a median factor of 10, and by up to 10⁵. The other 14 were off by a median factor of about 6,000, and by up to 10¹⁰ or more, nearly all too low, as were all 7 at attractive centres.", "barriers": "Missed. The cross-sections' own had a value for only 11, which missed by 0.02 eV on average, or as much as their size. Of the 16 classical barriers on the curves, 8 were under 0.1 eV, and the rest were 0.12 to 2.3 eV. So a high barrier or a small cross-section here doesn't show that the real capture is slow."}, "known_error": "A random sample, of 69 levels of 25 defects, was repeated in HSE06 in a cell about twice as large, at one k-point. In gaps over 2 eV the levels moved by 0.3% of the gap on average, the relaxation energies by 1.5% of their mean and the barriers by 5% of theirs. In narrower gaps those were 1.3%, 7% and 27%, the last mostly in a few cases. Cross-sections typically moved under twofold, but at worst by over 10⁵ (in Ge). By the later, fuller set of those repeats, about one in nine distances between the minima, and one in seven Huang–Rhys factors, moved by 10% or more. Searching 26 crossings in all coordinates changed their barriers by about 20% of their mean, and lowered 5 by over 0.1 eV. In a small cell, VASP's HSE06 repeated 172 sums of the two relaxation energies to 0.3% of their mean in the wider gaps, and to 0.5% in the narrower. In one more it ended in another electronic state, and was 55% higher. A barrier that rests on an extended curve is rough. Searching 61 defects again, with three times the random moves, found a lower state at 7 of their 183 stable charges (4%).", "definitions": "Q is the mass-weighted distance along the straight line from the higher charge's minimum (x = 0) to the lower's (x = 1). A charge's relaxation energy is its energy at the other's structure above its own minimum. Its phonon energy is from the cell's curvature along Q about that minimum, and its Huang–Rhys factor counts the phonons in its relaxation. A barrier on the curves is the least classical energy at which the two states meet, with the carrier at its band's edge. Tunnelling or a crossing off the line can make a real activation energy far lower, and a repulsive centre's field adds to it. Marcus's is (released − λ)²/4λ, for the mean relaxation energy λ, where the two are within twofold. A capture is inverted if it releases more than the final charge's relaxation energy. Light's energies are vertical ones, between the level and that band's edge. They're given where they lie in the gap and both charges keep the carrier on the defect, and don't show that it glows. A width is at half height, for a Gaussian. It takes one vibration along the line for all those in the cell, and so is narrower than they would give wherever soft and stiff ones both take part. A cross-section is for direct capture by many phonons alone, into one final structure, and is the coefficient over √(3kT/m), with the density-of-states mass. It leaves out capture through excited or hydrogen-like states, other vibrations, Auger capture and light, so a real one can be far larger. The carrier is taken to be in its band, though many oxides trap holes by themselves. A host's atom between the sites, with an empty site beside it, has sometimes just swung aside by about 1 Å, with its bonds whole. A small v is a vacancy.", "notes_with_values_in_HSE06_unless_they_name_another_method": ["In this host HSE06 traps a hole with no defect, about 0.11 eV from its band's edge. So a defect binds one only by as much as its level is deeper than that."], "band_gap_eV": {"HSE06": 5.72, "DD-r²SCAN": 6.58, "HISS": 6.58, "r²SCAN": 4.59}, "level_above_valence_band_eV": {"HSE06": 3.34, "DD-r²SCAN": 3.66, "HISS": 3.69, "r²SCAN": 2.72}, "distance_between_the_minima_u½Å": {"HSE06": 1.72, "DD-r²SCAN": 1.79, "HISS": 1.74, "r²SCAN": 1.66}, "longest_move_of_an_atom_Å": {"HSE06": 0.13, "DD-r²SCAN": 0.14, "HISS": 0.14, "r²SCAN": 0.1}, "part_of_each_relaxation_energy_from_ions_beyond_the_cell_eV": 0.28, "states": [{"charge": 0, "net_spin_μB": 0, "structure_in_HSE06": "One W lies on a 7-fold site of Hf, with 7 O at 1.80 to 2.24 Å. Those two atoms are 3.31 Å apart.", "relaxation_energy_eV": {"HSE06": 0.9, "DD-r²SCAN": 0.95, "HISS": 0.98, "r²SCAN": 0.84}, "phonon_energy_meV": {"HSE06": 42, "DD-r²SCAN": 42, "HISS": 44, "r²SCAN": 42}, "Huang_Rhys_factor": {"HSE06": 18.0, "DD-r²SCAN": 19.0, "HISS": 19.0, "r²SCAN": 17.0}}, {"charge": -1, "net_spin_μB": 1, "structure_in_HSE06": "One W lies on a 7-fold site of Hf, with 7 O at 1.87 to 2.22 Å. Those two atoms are 3.28 Å apart.", "relaxation_energy_eV": {"HSE06": 0.93, "DD-r²SCAN": 0.98, "HISS": 1.02, "r²SCAN": 0.86}, "phonon_energy_meV": {"HSE06": 43, "DD-r²SCAN": 43, "HISS": 45, "r²SCAN": 42}, "Huang_Rhys_factor": {"HSE06": 19.0, "DD-r²SCAN": 20.0, "HISS": 20.0, "r²SCAN": 17.0}}], "electron_capture": {"reaction": "Ca_Hf–W_Hf(0) + e⁻ → Ca_Hf–W_Hf(-1)", "centre": "neutral", "energy_released_eV": {"HSE06": 2.38, "DD-r²SCAN": 2.92, "HISS": 2.88, "r²SCAN": 1.86}, "barrier_rests_on_an_extended_curve_in": "DD-r²SCAN and r²SCAN", "Marcus's_barrier_eV": {"HSE06": 0.58, "DD-r²SCAN": 0.99, "HISS": 0.89, "r²SCAN": 0.31}, "emitted_light_eV": {"HSE06": 1.45, "DD-r²SCAN": 1.94, "HISS": 1.87, "r²SCAN": 1.01}, "its_width_at_0_K_eV": {"HSE06": 0.54, "DD-r²SCAN": 0.54, "HISS": 0.56, "r²SCAN": 0.51}, "absorbed_light_that_frees_the_carrier_eV": {"HSE06": 3.28, "DD-r²SCAN": 3.86, "HISS": 3.87, "r²SCAN": 2.7}, "direct_multiphonon_cross_section_at_300_K_cm²": {"HSE06": 1.2e-20, "DD-r²SCAN": 7.3e-24, "HISS": 5.2e-23, "r²SCAN": 1.7e-18}, "its_range_among_the_hybrids_in_decades": 3.2, "in_HSE06": {"coupling_eV_per_u½Å": 0.011, "coupling_taken_at": "Ca_Hf–W_Hf(-1)", "Sommerfeld_factor_at_300_K": 1.0, "coefficient_at_300_K_cm³_per_s": 1.1e-13, "cross_section_cm²": {"150 K": 3.4e-21, "450 K": 6.1e-20}, "its_activation_energy_near_300_K_eV": 0.08}}, "hole_capture": {"reaction": "Ca_Hf–W_Hf(-1) + h⁺ → Ca_Hf–W_Hf(0)", "centre": "attractive", "energy_released_eV": {"HSE06": 3.34, "DD-r²SCAN": 3.66, "HISS": 3.69, "r²SCAN": 2.72}, "Marcus's_barrier_eV": {"HSE06": 1.6, "DD-r²SCAN": 1.9, "HISS": 1.81, "r²SCAN": 1.04}, "emitted_light_eV": {"HSE06": 2.44, "DD-r²SCAN": 2.72, "HISS": 2.71, "r²SCAN": 1.88}, "its_width_at_0_K_eV": {"HSE06": 0.52, "DD-r²SCAN": 0.53, "HISS": 0.54, "r²SCAN": 0.5}, "absorbed_light_that_frees_the_carrier_eV": {"HSE06": 4.27, "DD-r²SCAN": 4.64, "HISS": 4.71, "r²SCAN": 3.58}, "doubts_on_the_cross_section": "In HSE06 the capture releases over three times its relaxation energy, where one vibration gives far too little, and other routes usually take over. The coupling along the line is very weak, as it is where symmetry forbids it, so other vibrations, or a band just past the edge, may carry the capture. An attractive centre often captures much faster through its hydrogen-like states.", "direct_multiphonon_cross_section_at_300_K_cm²": {"HSE06": "under 1e-24", "DD-r²SCAN": "under 1e-24", "HISS": "under 1e-24", "r²SCAN": "under 1e-24"}, "in_HSE06": {"coupling_eV_per_u½Å": 0.0001, "coupling_taken_at": "Ca_Hf–W_Hf(0)", "Sommerfeld_factor_at_300_K": 15.0}}, "agreement_between_methods": {"the_level_lies": {"in the gap's upper half": "HSE06, DD-r²SCAN, HISS and r²SCAN"}, "the_lower_barrier_on_the_curves_is": {"the electron's": "HSE06, DD-r²SCAN, HISS and r²SCAN"}, "the_electron's_capture_is": {"inverted": "HSE06, DD-r²SCAN, HISS and r²SCAN"}, "the_hole's_capture_is": {"inverted": "HSE06, DD-r²SCAN, HISS and r²SCAN"}, "range_of_λ_among_the_hybrids_as_percent_of_its_mean": 9}, "atoms_in_HSE06": {"orbital_that_takes_the_carrier": "By Löwdin's projections at x = 0.5 and one k-point, which can make like atoms differ, it has 67% on W1 (mostly d) and 7% on O1 (mostly p), and 1% on the half of the atoms that is furthest from the defect.", "bonds_and_near_distances_that_change_most_Å_from_0_to_-1": ["Hf3–O4 2.386 → 2.246", "Hf2–O1 2.213 → 2.095", "O4–W1 2.046 → 2.158", "Hf1–O2 2.233 → 2.164", "O1–W1 1.804 → 1.873", "O13–Hf2 2.160 → 2.225"], "columns": "atom | place at x = 0, in Å from the defect's middle | move to x = 1, in Å | moments at x = 0 and 1, in μB | Bader charges likewise", "nearest_atoms": ["Ca1 | -1.21 0.21 -1.11 | 0.00 0.00 0.02 | 0.00 0.01 | 1.60 1.59", "W1 | 1.21 -0.21 1.11 | 0.01 0.01 -0.02 | 0.00 0.76 | 3.21 2.86", "O2 | 0.13 -1.59 1.76 | -0.01 -0.03 0.04 | 0.00 0.02 | -1.23 -1.28", "O3 | 0.72 -0.78 -0.62 | -0.06 -0.08 -0.02 | 0.00 0.03 | -1.23 -1.27", "O4 | 1.91 1.20 2.42 | -0.03 0.09 0.09 | 0.00 0.03 | -1.34 -1.37", "O5 | 2.85 -1.21 0.25 | 0.01 -0.03 -0.06 | 0.00 0.01 | -1.35 -1.37", "O6 | 2.31 -1.17 2.69 | 0.03 0.00 0.00 | 0.00 0.01 | -1.35 -1.36", "O7 | -0.03 1.91 -1.81 | 0.01 -0.01 -0.01 | 0.00 0.00 | -1.35 -1.35", "O8 | 2.30 1.34 -0.07 | 0.01 0.01 0.00 | 0.00 0.01 | -1.38 -1.39", "O9 | -1.95 -1.30 -2.59 | 0.00 0.00 0.00 | 0.00 0.00 | -1.40 -1.40", "O10 | -2.79 1.45 0.03 | -0.03 0.00 -0.01 | 0.00 0.00 | -1.41 -1.41", "O11 | -2.37 -1.37 0.17 | -0.02 0.00 0.00 | 0.00 0.00 | -1.39 -1.39", "O12 | -2.43 1.38 -2.79 | 0.00 0.00 0.00 | 0.00 0.00 | -1.40 -1.41", "Hf2 | -1.68 2.45 1.56 | 0.04 -0.03 -0.01 | 0.00 0.01 | 2.78 2.77", "Hf3 | 0.80 2.87 3.71 | 0.02 -0.01 0.00 | 0.00 0.01 | 2.76 2.76", "O13 | -2.71 3.95 2.73 | -0.01 0.01 0.00 | 0.00 0.00 | -1.40 -1.41"]}, "curves_in_HSE06": {"columns": "x | Q in u½Å | the cell's energy in eV above its own minimum, of Ca_Hf–W_Hf(0) | of Ca_Hf–W_Hf(-1). Brackets mark a point that the curve leaves out, as one charge's electrons are changing their state there or before it, and a dash one that wasn't obtained.", "points": ["-1.96 | -3.37 | 2.612 | –", "-1.46 | -2.50 | 1.410 | (3.819)", "-0.96 | -1.66 | 0.607 | 2.495", "-0.47 | -0.81 | 0.144 | 1.406", "0.00 | 0.00 | 0.000 | 0.649", "0.25 | 0.43 | 0.039 | 0.365", "0.50 | 0.86 | 0.155 | 0.163", "0.75 | 1.29 | 0.348 | 0.041", "1.00 | 1.72 | 0.616 | 0.000", "1.46 | 2.52 | 1.312 | 0.141", "1.95 | 3.36 | 2.332 | 0.604", "2.44 | 4.21 | 3.659 | 1.408", "2.95 | 5.07 | 5.358 | 2.612"]}, "host_crystal": {"primitive_cell_Å": ["5.1136 0.0000 -0.0068", "0.0000 5.1816 0.0000", "-0.8647 0.0000 5.2237"], "supercell_matrix": [[-1, 2, -1], [1, 2, 1], [2, -1, -1]], "nearest_image_Å": 12.4, "means_over_directions_in_r²SCAN": {"optical_permittivity": 4.55, "static_permittivity": 17.6, "mean_longitudinal_optical_phonon_meV": 83}, "masses_of_one_band_and_valley_in_HSE06": {"electron": {"density_of_states": 1.6, "harmonic_mean": 1.3}, "hole": {"density_of_states": 3.1, "harmonic_mean": 2.7}}}, "run_times": ["HSE06 relaxation and search for lower electronic states in our DFT code, 3 runs (144 atoms): 31 to 83 s each on one H100.", "HSE06 in our DFT code: both charges' relaxations, the points of both curves, and the searches for lower electronic states (144 atoms): 272 s on one H100.", "HSE06 relaxation of the perfect supercell, and band edges in the primitive cell, in our DFT code (144 atoms): 19 s on one H200.", "HSE06 electron–phonon couplings with the band edges in our DFT code (144 atoms): 169 s on one H100.", "DD-r²SCAN in our DFT code: both charges' relaxations, the points of both curves, and the searches for lower electronic states (144 atoms): 374 s on one H100.", "DD-r²SCAN relaxation of the perfect supercell, and band edges in the primitive cell, in our DFT code (144 atoms): 17 s on one H200.", "HISS in our DFT code: both charges' relaxations, the points of both curves, and the searches for lower electronic states (144 atoms): 385 s on one H100.", "HISS relaxation of the perfect supercell, and band edges in the primitive cell, in our DFT code (144 atoms): 49 s on one H200.", "r²SCAN in our DFT code: both charges' relaxations, the points of both curves, and the searches for lower electronic states (144 atoms): 1,452 s on 32 vCPUs (AMD EPYC 9755).", "r²SCAN relaxation of the perfect supercell, and band edges in the primitive cell, in our DFT code (144 atoms): 20 s on 32 vCPUs (AMD EPYC)."]}